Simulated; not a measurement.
{"formula": "RbKTiO3", "space_group": "P2_1/m", "property": "band gap", "method": {"name": "HSE06, without phonons or spin–orbit coupling, but for the values that name the coupling", "program": "dft"}, "notes": ["Coordinates of k are in the reciprocal axes of the conventional cell."], "structure": {"cell": {"a": 6.155, "b": 5.481, "c": 6.333, "beta": 110.9}, "sites": [["Rb", "2e", 0.1939, 0.25, 0.0108], ["K", "2e", 0.5208, 0.25, 0.6849], ["Ti", "2e", 0.9224, 0.25, 0.4123], ["O", "2e", 0.6979, 0.25, 0.145], ["O", "4f", 0.1458, 0.0006, 0.4015]], "relaxed_in": "r²SCAN", "starting_structure": "a calculated one from the Alexandria database"}, "values": {"band_gap_eV": 5.28, "gap_type": "direct", "valence_top_at": "zone-boundary point k = (0.5, 0, −0.5)", "conduction_bottom_at": "zone-boundary point k = (0.5, 0, −0.5)", "least_direct_gap_eV": 5.28, "band_gap_with_spin_orbit_eV": 5.28}, "ground_state": {"method": "r²SCAN", "program": "dft", "energy_above_hull_meV_per_atom": 0, "band_gap_eV": 4.06, "magnetic_order": "none"}, "notes_on_the_results": {"notes": ["Spin–orbit coupling doesn't change the gap in r²SCAN on this structure, and so is taken not to change HSE06's."], "on_the_method": {"known_error": "In our tests on 35 oxides of early transition metals to which it gave over 4 eV, HSE06's gap was always wider than the measured one, mostly an edge of absorption, by 1.0 eV on average."}}, "run_times": {"this_property": ["HSE06 single point with band energies (12 atoms, 30 k-points, bands at 7 k-points): 14 s on 16 vCPUs (Intel Xeon).", "r²SCAN+SOC single point with band energies (12 atoms, 60 k-points, with a search for the band edges over many further k-points): 12 s on 16 vCPUs (Intel Xeon).", "Together these used 6.9 vCPU-minutes.", "Of these, the runs added for a study of the band edges with spin–orbit coupling (methods run: r²SCAN+SOC) used 3.2 vCPU-minutes.", "A calculation may also rest on runs that weren't added for it."]}}